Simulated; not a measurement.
{"material": "ScP on AlN(0001)", "family": "contacts to nitride semiconductors", "design": {"semiconductor": "AlN", "face": "(0001)", "contact": "ScP"}, "name": "ScP on AlN(0001)", "semiconductor": "AlN", "semiconductor_face": "(0001)", "contact": "ScP", "contact_structure": "relaxed from COD 2310238", "contact_space_group": "Fm-3m", "spin": "none, so any magnetic order is left out", "terminating_element": null, "segregated_element": null, "method": "Periodic cells of alternating semiconductor and contact, each with two interfaces and its own orientation of the contact, which takes the strain. The learned potential PET-MAD chose each cell's endings and arrangement. Our DFT code then relaxed all but the semiconductor's middle in r²SCAN (PAW, 480 eV). A barrier joins r²SCAN's Fermi level to the bulk's HSE06 band edges through the electrostatic potential in that middle, with spin–orbit coupling in the valence edge. It is the named face's, and the interface energy is the mean of that face's and the opposite one's. The interface energy is against the bulk semiconductor and the strained contact, whose strain energy is the learned potential's, at the chemical potentials given, which are in the middle of any range that is left free, and against the pure element for any added atoms. That with no reservoir has each cell at the potentials that favour it least, of those that the two crystals allow. A relaxation has settled once its forces are under 0.12 eV/Å and the next step promises under 0.03 eV, or once they are under 0.35 eV/Å and two steps have gained under 0.03 eV.", "check_against_measurements": {"summary": "This method failed its comparison with measurements on such contacts. Against published electron barriers of 13 contacts on GaN and AlN, it was 1.16 eV off (root mean square), though studies of n-type and p-type layers differ by more than that among themselves. Within one study, the difference between two contacts was 1.00 eV off, which is worse than the 0.42 eV of predicting none. AlGaN₂, BN, most compounds and interface energies are unchecked. That comparison came before the search was made to favour stoichiometric faces, and a rerun of most of its cases was still worse than predicting none. The calculated gaps of GaN and AlN are 3.15 and 5.61 eV, against a measured 3.43 (Liu et al., MRS Proceedings) and 6.02 (Physical Review B 82, 075208, 2010). So these values are this method's, and aren't known to be a real contact's.", "properties": {}}, "notes": ["on this polar face the barrier is rough, as the potential's slope in the semiconductor's middle is followed in a straight line to the face", "every interface is clean and at 0 K; the search lets the outer 3 to 4 Å of each crystal mix, which for a reactive metal can take up most or all of the contact, as that may be only 11 Å thick", "the search is short and can miss the lowest arrangement, and the barriers have no image lowering or band bending", "the k-mesh is shifted to leave out the zone's centre, so states at a band's very edge aren't sampled; a negative barrier means that the Fermi level lies in the band, and its size is rough", "VASP supplied the band edges' small steps from the k-mesh to the true extrema, and the spin–orbit shift", "in choosing the cells, any more or less N than a stoichiometric face has was priced at whichever end of the semiconductor's range of chemical potentials favours it least", "the search could add or remove outer atoms, so the element that meets the contact needn't be the one that usually ends this face"], "electron_barrier_eV": 1.98, "hole_barrier_eV": 3.63, "hse06_band_gap_eV": 5.61, "interface_energy_J_per_m2": 2.05, "interface_energy_with_no_reservoir_J_per_m2": 2.25, "values_are": "means over the cells", "cells_without_a_result": 0, "barrier_standard_error_eV": 0.19, "barrier_standard_error_is": "from the 0.27 eV by which such a contact's cells usually scatter", "chemical_potentials_against_the_elements_eV": {"Al": -1.63, "N": -1.63, "Sc": -1.71, "P": -1.71}, "cells": [{"contact_face": "(111)", "contact_strains_percent": [-4.6, -4.6], "area_angstrom2": 33.4, "formula": "Al36N36P11Sc12", "electron_barrier_eV": 2.05, "hole_barrier_eV": 3.56, "interface_energy_J_per_m2": 1.81, "rough_electron_barrier_at_the_opposite_face_eV": 1.81, "k_mesh": [6, 6, 1], "largest_force_eV_per_angstrom": 0.077, "relaxation_settled": true, "thickest_mixed_layer_angstrom": 0.0, "contact_atoms": 23, "contact_atoms_over_3.6_angstrom_from_the_semiconductors": 15, "structure_from_the_learned_potential": {"lattice_angstrom": [[6.212, 0.0, 0.0], [-3.106, 5.38, 0.0], [2.084, 0.045, 35.562]], "species": ["Sc", "Sc", "Sc", "P", "P", "P", "Sc", "Sc", "Sc", "N", "N", "N", "N", "Al", "Al", "Al", "Al", "N", "N", "N", "N", "Al", "Al", "Al", "Al", "N", "N", "N", "N", "Al", "Al", "Al", "Al", "N", "N", "N", "N", "Al", "Al", "Al", "Al", "N", "N", "N", "N", "Al", "Al", "Al", "Al", "N", "N", "N", "N", "Al", "Al", "Al", "Al", "N", "N", "N", "N", "Al", "Al", "Al", "Al", "N", "N", "N", "N", "Al", "Al", "Al", "Al", "N", "N", "N", "N", "Al", "Al", "Al", "Al", "P", "P", "Sc", "Sc", "Sc", "P", "P", "P", "Sc", "Sc", "Sc", "P", "P", "P"], "cartesian_positions_angstrom": [[2.07, 3.543, -15.305], [5.164, 1.733, -15.306], [-1.052, 5.339, -15.303], [0.987, 5.305, -13.674], [4.175, 3.518, -13.672], [1.018, 1.797, -13.666], [3.097, 5.331, -12.365], [3.095, 1.742, -12.205], [-0.007, 3.547, -11.987], [3.084, 0.002, -10.396], [1.561, 2.703, -10.395], [-1.541, 2.668, -10.389], [3.105, 5.374, -10.276], [1.562, 4.498, -9.679], [-1.574, 4.483, -9.678], [0.009, 1.766, -9.674], [3.107, 1.795, -9.597], [1.544, 4.482, -7.803], [-1.55, 4.475, -7.802], [0.005, 1.797, -7.8], [3.106, 1.793, -7.765], [6.211, -0.002, -7.176], [-0.003, 5.368, -7.157], [1.544, 2.697, -7.156], [-1.542, 2.692, -7.157], [-0.0, -0.002, -5.294], [-1.551, 2.689, -5.283], [3.105, -0.003, -5.283], [1.551, 2.691, -5.282], [1.554, 4.484, -4.668], [3.106, 1.792, -4.669], [-1.555, 4.483, -4.668], [0.0, 1.79, -4.668], [1.553, 4.483, -2.781], [3.106, 1.793, -2.781], [-1.553, 4.483, -2.781], [0.0, 1.793, -2.781], [0.0, 0.0, -2.193], [-1.553, 2.69, -2.193], [3.106, 0.0, -2.193], [1.553, 2.69, -2.193], [0.0, 0.0, -0.294], [-1.553, 2.69, -0.294], [3.106, 0.0, -0.294], [1.553, 2.69, -0.294], [1.553, 4.483, 0.294], [3.106, 1.793, 0.294], [-1.553, 4.483, 0.294], [0.0, 1.793, 0.294], [1.553, 4.483, 2.193], [3.106, 1.793, 2.193], [-1.553, 4.483, 2.193], [0.0, 1.793, 2.193], [0.0, 0.0, 2.781], [-1.553, 2.69, 2.781], [3.106, 0.0, 2.781], [1.553, 2.69, 2.781], [0.0, 0.0, 4.683], [-1.55, 2.692, 4.695], [3.107, -0.004, 4.695], [1.549, 2.692, 4.695], [1.561, 4.487, 5.262], [3.106, 1.794, 5.25], [-1.56, 4.488, 5.262], [-0.001, 1.785, 5.262], [3.106, 1.794, 7.153], [-1.568, 4.496, 7.189], [1.572, 4.492, 7.189], [-0.002, 1.775, 7.189], [4.656, 2.693, 7.709], [3.109, 0.004, 7.709], [1.554, 2.688, 7.709], [0.001, 0.002, 7.799], [4.65, 2.697, 9.607], [3.116, 0.007, 9.607], [1.553, 2.681, 9.608], [0.0, 0.002, 9.933], [3.106, 1.795, 10.146], [-0.01, 1.886, 10.283], [1.478, 4.431, 10.285], [-1.468, 4.448, 10.285], [0.001, 3.584, 12.2], [3.106, 1.79, 12.461], [2.0, 3.479, 13.997], [-1.09, 1.909, 13.994], [-0.903, 5.366, 13.996], [1.019, 1.746, 15.514], [4.19, 0.005, 15.517], [4.115, 3.621, 15.517], [0.006, 3.583, 17.114], [-3.104, 5.375, 17.152], [3.108, 1.793, 17.126], [-1.037, 1.799, 18.703], [2.067, 3.578, 18.711], [-1.024, 5.375, 18.696]]}, "structure_relaxed_in_r2scan": {"lattice_angstrom": [[6.212, 0.0, 0.0], [-3.106, 5.38, 0.0], [2.081, 0.042, 35.549]], "species": ["Sc", "Sc", "Sc", "P", "P", "P", "Sc", "Sc", "Sc", "N", "N", "N", "N", "Al", "Al", "Al", "Al", "N", "N", "N", "N", "Al", "Al", "Al", "Al", "N", "N", "N", "N", "Al", "Al", "Al", "Al", "N", "N", "N", "N", "Al", "Al", "Al", "Al", "N", "N", "N", "N", "Al", "Al", "Al", "Al", "N", "N", "N", "N", "Al", "Al", "Al", "Al", "N", "N", "N", "N", "Al", "Al", "Al", "Al", "N", "N", "N", "N", "Al", "Al", "Al", "Al", "N", "N", "N", "N", "Al", "Al", "Al", "Al", "P", "P", "Sc", "Sc", "Sc", "P", "P", "P", "Sc", "Sc", "Sc", "P", "P", "P"], "cartesian_positions_angstrom": [[2.071, 3.549, -15.308], [5.166, 1.736, -15.308], [-1.054, 5.344, -15.307], [0.998, 5.315, -13.673], [4.167, 3.529, -13.672], [1.02, 1.79, -13.668], [3.098, 5.337, -12.356], [3.096, 1.746, -12.238], [-0.007, 3.553, -12.075], [3.086, 0.007, -10.329], [1.563, 2.704, -10.332], [-1.543, 2.671, -10.325], [3.105, 5.375, -10.232], [1.554, 4.496, -9.684], [-1.565, 4.48, -9.682], [0.011, 1.777, -9.683], [3.107, 1.798, -9.601], [1.546, 4.484, -7.769], [-1.551, 4.477, -7.768], [0.005, 1.796, -7.768], [3.106, 1.794, -7.736], [6.212, -0.001, -7.188], [-0.003, 5.37, -7.17], [1.546, 2.697, -7.17], [-1.542, 2.692, -7.17], [-0.0, -0.0, -5.279], [-1.551, 2.689, -5.271], [3.105, -0.001, -5.271], [1.552, 2.691, -5.271], [1.554, 4.484, -4.68], [3.106, 1.793, -4.681], [-1.555, 4.483, -4.681], [0.001, 1.792, -4.681], [1.553, 4.483, -2.781], [3.106, 1.793, -2.781], [-1.553, 4.483, -2.781], [0.0, 1.793, -2.781], [0.0, 0.0, -2.193], [-1.553, 2.69, -2.193], [3.106, 0.0, -2.193], [1.553, 2.69, -2.193], [0.0, 0.0, -0.294], [-1.553, 2.69, -0.294], [3.106, 0.0, -0.294], [1.553, 2.69, -0.294], [1.553, 4.483, 0.294], [3.106, 1.793, 0.294], [-1.553, 4.483, 0.294], [0.0, 1.793, 0.294], [1.553, 4.483, 2.193], [3.106, 1.793, 2.193], [-1.553, 4.483, 2.193], [0.0, 1.793, 2.193], [0.0, 0.0, 2.781], [-1.553, 2.69, 2.781], [3.106, 0.0, 2.781], [1.553, 2.69, 2.781], [-0.0, 0.0, 4.672], [-1.55, 2.693, 4.684], [3.106, -0.004, 4.684], [1.549, 2.692, 4.684], [1.562, 4.487, 5.274], [3.106, 1.793, 5.257], [-1.561, 4.489, 5.274], [-0.001, 1.783, 5.274], [3.106, 1.793, 7.141], [-1.568, 4.495, 7.179], [1.57, 4.49, 7.179], [-0.002, 1.774, 7.179], [4.655, 2.691, 7.734], [3.109, 0.003, 7.734], [1.554, 2.686, 7.734], [-0.0, -0.0, 7.841], [4.647, 2.692, 9.603], [3.114, 0.01, 9.604], [1.557, 2.678, 9.604], [0.0, 0.0, 9.907], [3.106, 1.793, 10.175], [-0.01, 1.894, 10.313], [1.471, 4.424, 10.314], [-1.461, 4.441, 10.313], [-0.001, 3.585, 12.189], [3.107, 1.791, 12.471], [2.021, 3.502, 14.04], [-1.081, 1.876, 14.038], [-0.937, 5.375, 14.038], [1.022, 1.761, 15.523], [4.173, 0.002, 15.525], [4.125, 3.611, 15.524], [0.004, 3.584, 17.138], [-3.108, 5.375, 17.16], [3.107, 1.794, 17.146], [-1.036, 1.795, 18.7], [2.069, 3.582, 18.71], [-1.03, 5.378, 18.689]]}}, {"contact_face": "(100)", "contact_strains_percent": [1.1, -2.7], "area_angstrom2": 41.8, "formula": "Al45N45P18Sc18", "electron_barrier_eV": 1.9, "hole_barrier_eV": 3.71, "interface_energy_J_per_m2": 2.28, "rough_electron_barrier_at_the_opposite_face_eV": 2.97, "k_mesh": [6, 4, 1], "largest_force_eV_per_angstrom": 0.13, "relaxation_settled": true, "thickest_mixed_layer_angstrom": 0.0, "contact_atoms": 36, "contact_atoms_over_3.6_angstrom_from_the_semiconductors": 24, "structure_from_the_learned_potential": {"lattice_angstrom": [[0.0, 5.38, 0.0], [-7.765, -2.69, 0.0], [2.065, -0.916, 38.711]], "species": ["Sc", "P", "P", "P", "Sc", "Sc", "P", "Sc", "Sc", "Sc", "P", "P", "N", "N", "N", "N", "N", "Al", "Al", "Al", "Al", "Al", "N", "N", "N", "N", "N", "Al", "Al", "Al", "Al", "Al", "N", "N", "N", "N", "N", "Al", "Al", "Al", "Al", "Al", "N", "N", "N", "N", "N", "Al", "Al", "Al", "Al", "Al", "N", "N", "N", "N", "N", "Al", "Al", "Al", "Al", "Al", "N", "N", "N", "N", "N", "Al", "Al", "Al", "Al", "Al", "N", "N", "N", "N", "N", "Al", "Al", "Al", "Al", "Al", "N", "N", "N", "N", "N", "Al", "Al", "Al", "Al", "Al", "N", "N", "N", "N", "N", "Al", "Al", "Al", "Al", "Al", "P", "P", "P", "Sc", "Sc", "Sc", "Sc", "Sc", "Sc", "P", "P", "P", "Sc", "P", "Sc", "P", "Sc", "P", "Sc", "P", "Sc", "P", "Sc", "P"], "cartesian_positions_angstrom": [[-7.764, 0.03, -15.254], [-7.764, -2.66, -15.147], [-2.607, 2.719, -15.103], [-5.156, 0.028, -15.104], [-2.606, 0.029, -15.134], [-5.158, 2.718, -15.141], [0.0, 2.705, -12.781], [0.001, 0.02, -12.418], [-5.358, 0.05, -12.364], [-2.405, 2.739, -12.361], [-5.085, 2.729, -12.08], [-2.678, 0.038, -12.082], [-4.663, 2.686, -10.291], [-3.103, -0.003, -10.293], [-7.765, -2.687, -10.274], [-6.118, 0.0, -10.243], [-1.648, 2.69, -10.243], [-7.766, -0.861, -9.774], [-6.248, 1.77, -9.671], [-1.518, 4.459, -9.671], [-4.662, -0.907, -9.602], [-3.104, 1.783, -9.602], [-0.0, 1.806, -7.823], [-6.206, 1.801, -7.778], [-1.559, 4.491, -7.778], [-4.635, -0.916, -7.75], [-3.13, 1.774, -7.75], [-0.0, 0.021, -7.197], [-6.222, -0.001, -7.192], [-1.544, 2.689, -7.192], [-4.67, 2.676, -7.133], [-3.095, -0.014, -7.133], [-6.213, -0.002, -5.29], [-3.105, -0.003, -5.259], [-4.66, 2.687, -5.259], [-0.0, 0.002, -5.292], [-1.552, 2.688, -5.29], [-0.0, 1.792, -4.684], [-4.664, -0.895, -4.672], [-6.219, 1.79, -4.68], [-1.547, 4.48, -4.68], [-3.101, 1.794, -4.672], [0.0, 1.793, -2.781], [-4.659, -0.897, -2.781], [-6.212, 1.793, -2.781], [-1.553, 4.483, -2.781], [-3.106, 1.793, -2.781], [-6.212, 0.0, -2.193], [-3.106, 0.0, -2.193], [-4.659, 2.69, -2.193], [0.0, 0.0, -2.193], [-1.553, 2.69, -2.193], [-6.212, 0.0, -0.294], [-3.106, 0.0, -0.294], [-4.659, 2.69, -0.294], [0.0, 0.0, -0.294], [-1.553, 2.69, -0.294], [0.0, 1.793, 0.294], [-4.659, -0.897, 0.294], [-6.212, 1.793, 0.294], [-1.553, 4.483, 0.294], [-3.106, 1.793, 0.294], [0.0, 1.793, 2.193], [-4.659, -0.897, 2.193], [-6.212, 1.793, 2.193], [-1.553, 4.483, 2.193], [-3.106, 1.793, 2.193], [-6.212, 0.0, 2.781], [-3.106, 0.0, 2.781], [-4.659, 2.69, 2.781], [0.0, 0.0, 2.781], [-1.553, 2.69, 2.781], [-6.222, 0.002, 4.684], [-3.106, 0.009, 4.73], [-4.662, 2.682, 4.725], [0.01, 0.003, 4.684], [-1.55, 2.682, 4.725], [0.018, 1.78, 5.256], [-4.683, -0.89, 5.226], [-6.23, 1.779, 5.256], [-1.53, 4.49, 5.226], [-3.106, 1.806, 5.261], [-3.105, 1.822, 7.299], [-1.514, 4.497, 7.136], [-4.695, -0.883, 7.138], [-7.725, -0.921, 7.194], [-6.25, 1.768, 7.194], [-3.105, -0.064, 7.593], [-4.75, 2.728, 7.662], [-1.461, 2.729, 7.661], [-7.765, 2.687, 7.795], [-6.21, -0.003, 7.796], [-3.103, -0.02, 9.488], [-4.691, 2.705, 9.604], [-1.518, 2.706, 9.602], [-0.018, 5.355, 9.782], [-6.191, -0.025, 9.786], [-3.104, 1.797, 9.505], [-4.557, -0.908, 10.219], [-1.651, 4.471, 10.221], [-0.042, 1.793, 10.358], [-6.171, 1.794, 10.359], [-3.117, -0.944, 12.404], [-0.507, 1.838, 12.736], [-5.726, 1.839, 12.739], [-3.116, 1.777, 13.074], [-0.523, 4.528, 13.126], [-5.707, -0.85, 13.117], [-0.521, 1.809, 15.6], [-5.709, 1.809, 15.595], [-3.113, -0.898, 15.608], [-3.114, 1.793, 15.569], [-0.536, 4.496, 15.615], [-5.693, -0.883, 15.598], [-0.522, 4.495, 18.285], [-5.7, 1.804, 18.213], [-5.702, -0.885, 18.247], [-3.109, -0.888, 18.22], [-3.112, 1.802, 18.268], [-0.529, 1.804, 18.227], [-0.526, 1.804, 20.928], [-5.7, -0.887, 20.84], [-5.7, 1.804, 20.913], [-3.112, 1.803, 20.922], [-3.11, -0.887, 20.926], [-0.524, 4.493, 20.932]]}, "structure_relaxed_in_r2scan": {"lattice_angstrom": [[0.0, 5.38, 0.0], [-7.765, -2.69, 0.0], [2.066, -0.903, 38.834]], "species": ["Sc", "P", "P", "P", "Sc", "Sc", "P", "Sc", "Sc", "Sc", "P", "P", "N", "N", "N", "N", "N", "Al", "Al", "Al", "Al", "Al", "N", "N", "N", "N", "N", "Al", "Al", "Al", "Al", "Al", "N", "N", "N", "N", "N", "Al", "Al", "Al", "Al", "Al", "N", "N", "N", "N", "N", "Al", "Al", "Al", "Al", "Al", "N", "N", "N", "N", "N", "Al", "Al", "Al", "Al", "Al", "N", "N", "N", "N", "N", "Al", "Al", "Al", "Al", "Al", "N", "N", "N", "N", "N", "Al", "Al", "Al", "Al", "Al", "N", "N", "N", "N", "N", "Al", "Al", "Al", "Al", "Al", "N", "N", "N", "N", "N", "Al", "Al", "Al", "Al", "Al", "P", "P", "P", "Sc", "Sc", "Sc", "Sc", "Sc", "Sc", "P", "P", "P", "Sc", "P", "Sc", "P", "Sc", "P", "Sc", "P", "Sc", "P", "Sc", "P"], "cartesian_positions_angstrom": [[-7.762, 0.006, -15.298], [-7.763, -2.683, -15.178], [-2.618, 2.7, -15.159], [-5.144, 0.011, -15.159], [-2.599, 0.01, -15.347], [-5.162, 2.698, -15.344], [-0.0, 2.687, -12.791], [-0.0, 0.002, -12.43], [-5.346, 0.046, -12.397], [-2.419, 2.732, -12.397], [-5.077, 2.733, -12.033], [-2.689, 0.035, -12.032], [-4.678, 2.693, -10.23], [-3.087, 0.004, -10.228], [-7.765, -2.69, -10.265], [-6.117, 0.008, -10.229], [-1.648, 2.696, -10.229], [-7.765, -0.86, -9.797], [-6.25, 1.771, -9.667], [-1.514, 4.46, -9.668], [-4.66, -0.895, -9.599], [-3.104, 1.795, -9.598], [0.0, 1.807, -7.81], [-6.211, 1.802, -7.755], [-1.554, 4.491, -7.755], [-4.636, -0.911, -7.727], [-3.129, 1.779, -7.726], [0.0, 0.023, -7.2], [-6.222, 0.0, -7.198], [-1.543, 2.69, -7.198], [-4.671, 2.68, -7.138], [-3.094, -0.01, -7.138], [-6.213, -0.0, -5.28], [-3.104, -0.002, -5.25], [-4.661, 2.688, -5.25], [-0.0, 0.006, -5.28], [-1.552, 2.689, -5.28], [0.0, 1.794, -4.69], [-4.664, -0.894, -4.681], [-6.219, 1.791, -4.688], [-1.546, 4.481, -4.688], [-3.101, 1.795, -4.681], [0.0, 1.793, -2.781], [-4.659, -0.897, -2.781], [-6.212, 1.793, -2.781], [-1.553, 4.483, -2.781], [-3.106, 1.793, -2.781], [-6.212, 0.0, -2.193], [-3.106, 0.0, -2.193], [-4.659, 2.69, -2.193], [0.0, 0.0, -2.193], [-1.553, 2.69, -2.193], [-6.212, 0.0, -0.294], [-3.106, 0.0, -0.294], [-4.659, 2.69, -0.294], [0.0, 0.0, -0.294], [-1.553, 2.69, -0.294], [0.0, 1.793, 0.294], [-4.659, -0.897, 0.294], [-6.212, 1.793, 0.294], [-1.553, 4.483, 0.294], [-3.106, 1.793, 0.294], [0.0, 1.793, 2.193], [-4.659, -0.897, 2.193], [-6.212, 1.793, 2.193], [-1.553, 4.483, 2.193], [-3.106, 1.793, 2.193], [-6.212, 0.0, 2.781], [-3.106, 0.0, 2.781], [-4.659, 2.69, 2.781], [0.0, 0.0, 2.781], [-1.553, 2.69, 2.781], [-6.218, 0.002, 4.686], [-3.106, -0.002, 4.686], [-4.67, 2.689, 4.684], [0.006, 0.002, 4.686], [-1.543, 2.689, 4.684], [0.006, 1.787, 5.286], [-4.671, -0.896, 5.262], [-6.219, 1.787, 5.286], [-1.542, 4.484, 5.262], [-3.106, 1.803, 5.246], [-3.106, 1.819, 7.125], [-1.536, 4.488, 7.162], [-4.677, -0.892, 7.162], [-7.753, -0.911, 7.207], [-6.225, 1.778, 7.206], [-3.106, 0.023, 7.669], [-4.66, 2.69, 7.739], [-1.553, 2.69, 7.74], [-7.766, 2.68, 7.818], [-6.212, -0.01, 7.819], [-3.106, 0.046, 9.525], [-4.667, 2.708, 9.624], [-1.547, 2.709, 9.625], [-0.015, 5.351, 9.786], [-6.198, -0.03, 9.79], [-3.107, 1.804, 10.262], [-4.554, -0.898, 10.192], [-1.658, 4.484, 10.193], [-0.059, 1.798, 10.352], [-6.156, 1.798, 10.352], [-3.108, -0.977, 12.456], [-0.494, 1.839, 12.744], [-5.726, 1.848, 12.746], [-3.108, 1.755, 13.101], [-0.513, 4.526, 13.131], [-5.705, -0.85, 13.126], [-0.517, 1.794, 15.638], [-5.702, 1.807, 15.638], [-3.106, -0.903, 15.628], [-3.108, 1.783, 15.609], [-0.529, 4.484, 15.62], [-5.686, -0.883, 15.616], [-0.524, 4.486, 18.274], [-5.698, 1.799, 18.253], [-5.696, -0.892, 18.272], [-3.108, -0.897, 18.258], [-3.106, 1.792, 18.279], [-0.523, 1.797, 18.261], [-0.51, 1.795, 20.915], [-5.696, -0.895, 20.901], [-5.699, 1.795, 20.914], [-3.11, 1.793, 20.931], [-3.118, -0.896, 20.909], [-0.519, 4.484, 20.933]]}}], "notes_on_the_results": {"notes": ["the search could add or remove atoms at the chemical potentials given, as if from a reservoir, and the interface energy includes what that gained; had the two crystals been their only source, with pure elements left over, the same cells would give 2.25 J/m², or less if those elements reacted in turn"]}, "run_times": ["structure search with the learned potential PET-MAD, 2 runs (95 to 126 atoms): 434 to 485 s each on 16 vCPUs (AMD EPYC, Intel Xeon).", "r²SCAN relaxation in our DFT code, 2 runs (95 to 126 atoms): 244 to 320 s each on 16 vCPUs (Intel Xeon).", "r²SCAN single point in our DFT code (95 atoms): 221 s on 16 vCPUs (Intel Xeon).", "r²SCAN single point in our DFT code (126 atoms): 128 s on 16 vCPUs (Intel Xeon)."]}